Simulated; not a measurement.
{"fragment": "Co(iPr-dad)2", "formula": "CoC16H32N4", "covered_by": "Si*, 24 in the cell, or 15.4 a nm²", "abbreviations": {"iPr-dad": "1,4-diisopropyl-1,4-diazabutadiene, C8H16N2"}, "face": "CoSi(100)", "about": "Part of a network of reactions for the thermal atomic layer deposition of CoSi on itself. The slab was cut from the crystal at rev-vdW-DF2's lattice (a = 4.419 Å), and is 7.5 Å thick, with its lowest 50% of atoms held and Co and Si outermost. In rev-vdW-DF2 it had the lowest surface energy, by only 1 to 3%, of 29 endings of 6 low-index faces that aren't polar, each in its smallest cell, at chemical potentials midway between those of the film's equilibria with its two neighbouring solids. In rev-vdW-DF2's tests of this slab with Cl, CO and an adatom, a finer k-mesh than the energies' moved an energy of adsorption by up to 0.008 eV (0.5%), a wider cell (where the site was the same) by 0.005 eV (0.3%), and more held layers by 0.01 eV (0.7%), where the percentages are of those energies' mean size. The clean slab has no moment in rev-vdW-DF2, but r²SCAN+rVV10 has a magnetic state that is 20 meV an atom lower, which isn't used.", "method": "Plane-wave PAW DFT in our DFT code. rev-vdW-DF2 made the structures and vibrations, from starts that learned potentials proposed, and r²SCAN+rVV10, optB88-vdW and RPBE are single points on those structures. optB88-vdW is close kin to rev-vdW-DF2, so their agreement shows little. RPBE has no dispersion, so it binds large fragments too weakly, to the slab and to each other. A star marks what is adsorbed. Energies are electronic, with no zero-point energy unless they say so. PET-MAD ran with D3 dispersion. The slab is Co64Si64, with its lowest 64 atoms held, in a cell of 1.56 nm² by 30 Å, with a dipole correction. Its k-mesh is 2×2 shifted for structures and 2×2 shifted for energies, which are extrapolated from a Gaussian smearing of 0.2 eV. Each energy had a search for lower electronic states. rev-vdW-DF2's also tested for a magnet, and the other methods have spin only where it found one. In a bond or a structure the slab's atoms are marked (s) and the layer's (l), and z is from the slab's highest atom under the layer alone. Atoms count as bonded within 1.22 times the sum of their covalent radii plus 0.1 Å, and hollows of different stacking aren't told apart. Wavenumbers are with the slab held still, so by the reduced mass the stretch of a bond to one of its atoms is too low, by up to about half where that atom is much the lighter. The layer is held still too, so the stretch of a heavy atom's bond to one of its light atoms can be several times too low. The layer serves as the surface. Its atoms stay near their places in the lowest arrangement found in which all touch the slab, and none of the slab's moves by over about 1.8 Å. Each energy is taken against that layer alone. Whatever the equation names is added to the whole layer. Whether such a layer would form, or last at a process's temperature, isn't tested here.", "the_layer_alone_in_rev-vdW-DF2": {"copies_by_their_bonds": {"Si to 1 Co and 1 Si": 12, "Si to 1 Co and 2 Si": 6, "Si to 1 Co": 4, "Si to 2 Co and 2 Si": 2}, "contacts_of_bonding_length_between_copies": {"Si–Si": 36}}, "known_errors": ["Against 9 binding energies of H, O and small molecules on Ru, Rh and Ir, derived from measurements, the mean absolute error was 0.33 eV (29% of the mean size) in rev-vdW-DF2, 0.49 (43%) in r²SCAN+rVV10, 0.33 (29%) in optB88-vdW and 0.29 (25%) in RPBE. In rev-vdW-DF2, all of them were too strong. RPBE's error is mostly that of NH₃ and two alkanes, which it binds too weakly or not at all. In rev-vdW-DF2, 7 differences between them of over 0.2 eV (0.61 on average) were 25% off, and 100% had the right sign. So rev-vdW-DF2 missed our pass mark (0.2 eV and 25%, with differences under 50% off and 85% right in sign). Trends between faces are barely tested. No measured case had a halogen, a precursor or a large ligand, or was on Mo or a compound.", "In all 26 whole reactions that were checked against tabulated enthalpies (of metal halides, carbonyls and RuO₄), all four methods put the way from the gaseous precursor to the film too far uphill, by a mean 1.6 to 1.9 eV a molecule (47% to 57% of the mean size). Their spread doesn't show this error, and how it's shared among the steps is unknown.", "That check is of clean faces. Among spectators only two values were checked, water's binding among O on Ru and CO's barrier to burning among O on Rh (with 0.44 of a layer, against the measured 0.5), and the mean absolute error was 0.18 eV (20% of the mean size) in rev-vdW-DF2, 0.33 (37%) in r²SCAN+rVV10, 0.18 (21%) in optB88-vdW and 0.27 (30%) in RPBE. These are too few for a pass.", "A lower arrangement may exist. A fragment that is no step's reactant has seldom had such a start.", "Of 161 random states and tops on covered faces, a search twice as long from another seed found one lower by over 0.1 eV for 29 (18%), by 1.12 eV at most, and only a higher one for 25. It found one for 1 of the 2 that had none.", "In 14 random cases with no spin in the narrower cells, VASP's r²SCAN+rVV10 gave the saddles' heights over their two ends within 0.008 eV of this program's on average (1.0% of their mean size), and 0.04 eV at worst."], "search": "The learned potential PET-MAD relaxed 112 starts, and then 96 changes to the lowest. The starts brought the free molecule down onto the layer, and as that could bond its centre to the surface, 72 more were docked. Another learned potential relaxed the lowest again, with more starts. DFT relaxed 4 of the proposed structures.", "reaction": "Co(iPr-dad)2(g) → Co(iPr-dad)2*", "its_energy_eV": {"covered": {"rev-vdW-DF2": -2.33, "r²SCAN+rVV10": -1.85, "optB88-vdW": -2.82, "RPBE": 0.09, "range": "2.91 eV, 164% of their mean size (0.97 eV without RPBE)", "signs": "differ, but only by RPBE's"}, "clean": {"rev-vdW-DF2": -2.17, "r²SCAN+rVV10": -2.12, "optB88-vdW": -2.29, "RPBE": 0.75}}, "rise_from_the_clean_face_eV": {"rev-vdW-DF2": -0.16, "r²SCAN+rVV10": 0.27, "optB88-vdW": -0.53, "RPBE": -0.66, "range": "0.93 eV, 230% of their mean size (0.80 eV without RPBE)", "signs": "differ"}, "in_rev-vdW-DF2": {"bonded": "Co to 1 Si", "bonded_on_the_clean_face": "H to 1 Co; N to 1 Si; C to 1 Co", "bonds_to_the_slab_Å": {"Co1–Si(l)": [2.3]}, "own_bonds_Å": {"C2–C6": 1.53, "C6–C8": 1.53, "Co1–N12": 1.89, "C6–N12": 1.49, "N12–C13": 1.35, "C13–C15": 1.39, "Co1–N17": 1.92, "C15–N17": 1.33, "N17–C18": 1.47, "C18–C20": 1.53, "C18–C24": 1.53, "C28–C32": 1.53, "C32–C34": 1.53, "Co1–N38": 1.92, "C32–N38": 1.48, "N38–C39": 1.32, "C39–C41": 1.43, "Co1–N43": 1.92, "C41–N43": 1.32, "N43–C44": 1.48, "C44–C46": 1.53, "C44–C50": 1.52}, "bader_charge_e": 0.13, "bader_charges_e": {"Co1": 0.79, "C2": 0.01, "C6": 0.33, "C8": 0.01, "N12": -1.04, "C13": 0.43, "C15": 0.47, "N17": -1.05, "C18": 0.36, "C20": 0.02, "C24": 0.03, "C28": 0.02, "C32": 0.33, "C34": 0.01, "N38": -1.05, "C39": 0.51, "C41": 0.52, "N43": -1.06, "C44": 0.31, "C46": 0.02, "C50": 0.02}, "work_function_eV": {"the_layer_alone": 4.55, "with_it": 3.65}, "wavenumbers_cm-1": "32 36 44 45 62 68 74 79 82 85 94 99 112 113 127 138 155 170 199 202 212 219 227 228 238 240 243 254 264 265 284 301 313 319 320 364 388 394 406 410 421 445 467 479 509 523 532 562 565 588 612 672 696 741 800 820 821 834 849 859 874 897 897 899 899 917 918 919 930 935 945 981 1014 1060 1064 1084 1094 1101 1103 1107 1121 1123 1145 1148 1152 1156 1158 1206 1239 1246 1262 1269 1277 1295 1296 1312 1321 1334 1341 1341 1346 1352 1360 1361 1364 1367 1371 1417 1420 1423 1424 1428 1431 1431 1435 1439 1442 1443 1444 1445 1449 1452 1457 1461 1467 1495 1514 2821 2821 2915 2931 2933 2936 2942 2944 2947 2950 2951 2983 2996 2997 3000 3004 3006 3008 3009 3013 3013 3013 3016 3019 3020 3025 3034 3052 3061 3069 3077 3099", "structure_Å": "Co1 0.00 0.00 5.57; C2 3.77 1.50 5.32; H3 4.62 1.57 4.62; H4 4.17 1.57 6.35; H5 3.11 2.35 5.14; C6 3.04 0.17 5.11; H7 2.67 0.16 4.06; C8 3.96 -1.04 5.28; H9 4.40 -1.07 6.29; H10 4.79 -0.99 4.56; H11 3.41 -1.98 5.11; N12 1.84 0.05 5.97; C13 2.11 -0.02 7.29; H14 3.13 0.02 7.68; C15 1.00 -0.15 8.12; H16 1.07 -0.15 9.21; N17 -0.16 -0.24 7.46; C18 -1.41 -0.25 8.24; H19 -2.22 -0.43 7.52; C20 -1.44 -1.38 9.28; H21 -1.21 -2.35 8.82; H22 -2.44 -1.44 9.73; H23 -0.71 -1.20 10.09; C24 -1.68 1.11 8.89; H25 -2.64 1.09 9.43; H26 -0.89 1.37 9.61; H27 -1.74 1.90 8.13; C28 0.42 3.17 6.44; H29 -0.06 3.19 7.43; H30 1.17 2.38 6.43; H31 0.92 4.14 6.29; C32 -0.61 2.97 5.34; H33 -0.08 3.10 4.37; C34 -1.73 4.01 5.43; H35 -2.39 4.02 4.56; H36 -2.34 3.84 6.34; H37 -1.27 5.01 5.50; N38 -1.08 1.57 5.30; C39 -2.32 1.29 4.91; H40 -3.05 2.06 4.66; C41 -2.63 -0.09 4.86; H42 -3.63 -0.45 4.57; N43 -1.65 -0.90 5.18; C44 -1.87 -2.37 5.19; H45 -2.02 -2.65 4.12; C46 -3.15 -2.77 5.93; H47 -3.28 -3.86 5.86; H48 -4.05 -2.31 5.50; H49 -3.09 -2.50 7.00; C50 -0.66 -3.12 5.71; H51 -0.49 -2.93 6.78; H52 -0.82 -4.20 5.57; H53 0.25 -2.84 5.17; Si(l) 0.27 -0.30 3.30"}, "notes": ["Co(iPr-dad)2* is bound differently on the clean face (H to 1 Co; N to 1 Si; C to 1 Co), so the two faces' values are of unlike states."], "doubts": ["Some of these results are doubtful; see the notes after them."], "notes_on_the_results": {"doubts": ["Co(iPr-dad)2* moves an atom of the slab or the layer by 1.27 Å, so it doesn't simply lie on the face as that was cut.", "In rev-vdW-DF2 3 of 4 starts of Co(iPr-dad)2* didn't stay as they were. The lowest of those moved an atom of the surface by 1.6 Å, 0.09 eV above the given state.", "Co(iPr-dad)2* on the clean face has a moment, but r²SCAN+rVV10 would make the whole slab a magnet. So that method ran without spin, and its energy includes rev-vdW-DF2's change with spin, of -0.00 eV.", "The layer itself may not last. In rev-vdW-DF2 a structure of it in which a copy rose out of contact with the slab lay 0.13 eV lower, and was set aside."]}, "run_times": ["a search for a fragment's layers with the learned potential PET-MAD (160 atoms): 7,965 s on 16 vCPUs (AMD EPYC).", "anneals by molecular dynamics, and relaxations with a learned potential, and not DFT (152 atoms): 107 s on one shared H100.", "relaxations with a learned potential, and not DFT, 2 runs (152 to 205 atoms): 2 to 94 s each on one shared H100.", "rev-vdW-DF2 relaxation of a slab in our DFT code, 9 runs (152 to 205 atoms): 169 to 5,503 s each on 16 vCPUs (AMD EPYC, Intel Xeon).", "rev-vdW-DF2 single point on a slab in our DFT code, with a search for lower electronic states, 4 runs (152 to 205 atoms): 52 to 1,128 s each on 16 vCPUs (AMD EPYC).", "a search for a fragment's poses with the learned potential PET-MAD (205 atoms): 5,356 s on 16 vCPUs (AMD EPYC).", "r²SCAN+rVV10 single point on a slab in our DFT code, with a search for lower electronic states, 2 runs (152 to 205 atoms): 448 to 922 s each on 16 vCPUs (AMD EPYC, Intel Xeon).", "optB88-vdW single point on a slab in our DFT code, with a search for lower electronic states, 2 runs (152 to 205 atoms): 85 to 182 s each on 16 vCPUs (AMD EPYC, Intel Xeon).", "RPBE single point on a slab in our DFT code, with a search for lower electronic states, 2 runs (152 to 205 atoms): 61 to 84 s each on 16 vCPUs (AMD EPYC, Intel Xeon).", "rev-vdW-DF2 force constants of an adsorbate by finite differences in our DFT code, 9 runs (205 atoms): 1,146 to 2,838 s each on 16 vCPUs (AMD EPYC, Intel Xeon)."]}